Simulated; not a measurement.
{"formula": "La4SbAs2P", "space_group": "P2/m", "property": "plasma frequency and Fermi velocity", "method": {"name": "r²SCAN+rVV10", "program": "The DFT code and BoltzTraP2 26.3.1", "known_error": "In our tests on 28 metals, its plasma frequencies missed the measured ones by 13% in the median and were mostly too high, most of all in the magnets Fe and FeSn, at 1.7 and 2.6 times the measured."}, "notes": ["BoltzTraP2 interpolated the bands from 4862 irreducible k-points. The sums over the Fermi surface are at 300 K, without spin–orbit coupling. The plasma frequency is Drude's, unscreened. All electrons are taken to have one mean free path λ, which isn't calculated. Correlations that make electrons heavier are left out."], "caution": "Some of these results are doubtful; see the notes after them.", "structure": {"cell": {"a": 7.636, "b": 4.404, "c": 7.649, "beta": 109.43}, "sites": [["La", "2m", 0.2511, 0, 0.7418], ["La", "2n", 0.2577, 0.5, 0.2615], ["Sb", "1a", 0, 0, 0], ["As", "1e", 0.5, 0.5, 0], ["As", "1g", 0.5, 0, 0.5], ["P", "1f", 0, 0.5, 0.5]], "relaxed_in": "r²SCAN+rVV10", "starting_structure": "a calculated one from the Alexandria database"}, "values": {"plasma_frequency_eV": 0.53, "rms_fermi_velocity_1e5_m_per_s": 3.02, "resistivity_times_mean_free_path_1e-16_ohm_m2": 579, "lowest_plasma_frequency_eV": 0.51, "highest_plasma_frequency_eV": 0.57, "resistivity_times_mean_free_path_along_best_axis_1e-16_ohm_m2": 529, "resistivity_times_mean_free_path_along_worst_axis_1e-16_ohm_m2": 625}, "ground_state": {"method": "r²SCAN+rVV10", "program": "dft", "energy_above_hull_meV_per_atom": 34, "magnetic_order": "none"}, "notes_on_the_results": {"notes": ["The plasma frequency is 0.57 eV at 3° from [10−1] and 0.51 across that direction, with a root mean square of 0.53. On their own k-mesh, these sums have 0.036 states per eV and atom at the Fermi level.", "The resistivity times λ is 529 × 10⁻¹⁶ Ω m² at 2° from [10−1], 589 along b and 625 at 2° from [101], with a harmonic mean of 579.", "In this method it has few carriers, whose number rests on a slight overlap of the bands, so these figures are only rough.", "The remaining notes are on the crystal's structure and ground state.", "The ground state's bands, in r²SCAN+rVV10, touch or overlap only slightly, and that functional can close a real gap."]}, "run_times": {"this_property": ["r²SCAN+rVV10 single point with band energies, 10 runs (8 atoms, 200 k-points): from 13 s (bands at 241 k-points) to 84 s (bands at 2,431 k-points) on 16 vCPUs (AMD EPYC), summing to 5.0 min.", "BoltzTraP2, band interpolation and Boltzmann transport, 4 runs (8 atoms, 7 bands): from 3 s (100 irreducible k-points) to 16 s (1,744 irreducible k-points) on 4 vCPUs (AMD EPYC), summing to 27 s.", "BoltzTraP2, band interpolation and Boltzmann transport (8 atoms, 7 bands, 4,862 irreducible k-points): 52 s on 32 vCPUs (AMD EPYC).", "Together these used 1.8 vCPU-hours."]}}